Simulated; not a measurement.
{"formula": "CaRuSi", "space_group": "P4/nmm", "property": "plasma frequency and Fermi velocity", "method": {"name": "r²SCAN", "program": "The DFT code and BoltzTraP2 26.3.1", "known_error": "In our tests on 28 metals, its plasma frequencies missed the measured ones by 13% in the median and were mostly too high, most of all in the magnets Fe and FeSn, at 1.7 and 2.6 times the measured."}, "notes": ["BoltzTraP2 interpolated the bands from 168 irreducible k-points. The sums over the Fermi surface are at 300 K, without spin–orbit coupling. The plasma frequency is Drude's, unscreened. All electrons are taken to have one mean free path λ, which isn't calculated. Correlations that make electrons heavier are left out."], "values": {"plasma_frequency_eV": 2.43, "rms_fermi_velocity_1e5_m_per_s": 3.73, "resistivity_times_mean_free_path_1e-16_ohm_m2": 32.9, "lowest_plasma_frequency_eV": 1.45, "highest_plasma_frequency_eV": 2.79, "resistivity_times_mean_free_path_along_best_axis_1e-16_ohm_m2": 25.9, "resistivity_times_mean_free_path_along_worst_axis_1e-16_ohm_m2": 72.5}, "structure": {"origin_choice": 2, "cell": {"a": 4.254, "c": 6.634}, "sites": [["Ca", "2c", 0.25, 0.25, 0.3199], ["Ru", "2a", 0.75, 0.25, 0], ["Si", "2c", 0.25, 0.25, 0.8329]], "relaxed_in": "r²SCAN", "starting_structure": "a calculated one, made by putting other elements into a structure from the Materials Project or the Crystallography Open Database and relaxing it with the learned potential PET-OMat"}, "ground_state": {"method": "r²SCAN", "program": "dft", "energy_above_hull_meV_per_atom": 0, "magnetic_order": "none"}, "notes_on_the_results": {"notes": ["The plasma frequency is 2.79 eV in the ab plane and 1.45 along c, with a root mean square of 2.43. On their own k-mesh, these sums have 0.32 states per eV and atom at the Fermi level.", "The resistivity times λ is 25.9 × 10⁻¹⁶ Ω m² in the ab plane and 72.5 along c, with a harmonic mean of 32.9."]}, "run_times": {"this_property": ["r²SCAN single point with band energies, 2 runs (6 atoms, 384 k-points): 11 s (bands at 168 k-points) and 12 s (bands at 75 k-points) on 4 vCPUs (AMD EPYC).", "r²SCAN single point with band energies (6 atoms, 384 k-points, bands at 320 k-points): 9 s on 16 vCPUs (AMD EPYC).", "BoltzTraP2, band interpolation and Boltzmann transport, 2 runs (6 atoms, 6 bands): 2 s (75 irreducible k-points) and 3 s (168 irreducible k-points) on 4 vCPUs (Intel Xeon).", "Together these used 4.3 vCPU-minutes."]}}